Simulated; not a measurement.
{"formula": "NiPtP", "space_group": "P2_1/m", "property": "plasma frequency and Fermi velocity", "method": {"name": "r²SCAN", "program": "The DFT code and BoltzTraP2 26.3.1", "known_error": "In our tests on 28 metals, its plasma frequencies missed the measured ones by 13% in the median and were mostly too high, most of all in the magnets Fe and FeSn, at 1.7 and 2.6 times the measured."}, "notes": ["BoltzTraP2 interpolated the bands from 721 irreducible k-points. The sums over the Fermi surface are at 300 K, without spin–orbit coupling. The plasma frequency is Drude's, unscreened. All electrons are taken to have one mean free path λ, which isn't calculated. Correlations that make electrons heavier are left out."], "structure": {"cell": {"a": 3.99, "b": 3.531, "c": 5.83, "beta": 106.44}, "sites": [["Ni", "2e", 0.2247, 0.25, 0.478], ["Pt", "2e", 0.7546, 0.25, 0.874], ["P", "2e", 0.6697, 0.25, 0.2608]], "relaxed_in": "r²SCAN", "starting_structure": "a calculated one from the Alexandria database"}, "values": {"plasma_frequency_eV": 5.16, "rms_fermi_velocity_1e5_m_per_s": 6.37, "resistivity_times_mean_free_path_1e-16_ohm_m2": 12.3, "lowest_plasma_frequency_eV": 4.84, "highest_plasma_frequency_eV": 5.59, "resistivity_times_mean_free_path_along_best_axis_1e-16_ohm_m2": 10.3, "resistivity_times_mean_free_path_along_worst_axis_1e-16_ohm_m2": 14.1}, "ground_state": {"method": "r²SCAN", "program": "dft", "energy_above_hull_meV_per_atom": 63, "magnetic_order": "none"}, "notes_on_the_results": {"notes": ["The plasma frequency is 5.59 eV at 13° from [10−1], 5.02 along b and 4.84 at 9° from [101], with a root mean square of 5.16. On their own k-mesh, these sums have 0.33 states per eV and atom at the Fermi level.", "The resistivity times λ is 10.3 × 10⁻¹⁶ Ω m² at 12° from [10−1], 13.2 along b and 14.1 at 10° from [101], with a harmonic mean of 12.3."]}, "run_times": {"this_property": ["r²SCAN single point with band energies (6 atoms, 560 k-points, bands at 250 k-points): 16 s on 4 vCPUs (AMD EPYC).", "r²SCAN single point with band energies, 2 runs (6 atoms, 560 k-points): 10 s (bands at 721 k-points) and 11 s (bands at 320 k-points) on 16 vCPUs (AMD EPYC).", "BoltzTraP2, band interpolation and Boltzmann transport, 2 runs (6 atoms, 4 bands): 9 s (721 irreducible k-points) and 10 s (250 irreducible k-points) on 4 vCPUs (AMD EPYC).", "Together these used 7.9 vCPU-minutes."]}}